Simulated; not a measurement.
{"formula": "RbSe2IO8", "space_group": "C2/m", "property": "band gap", "method": {"name": "HSE06, without phonons or spin–orbit coupling, but for the values that name the coupling", "program": "dft", "known_error": "In our tests on 150 semiconductors to which it gave 1 to 4 eV, HSE06 missed the measured gap by 0.3 eV on average, and was up to about 1 eV too narrow in ionic ones."}, "notes": ["HSE06's band edges were sought on its k-mesh, at points where the ground state's bands lie at or near their edges, and where its own levels pointed to a narrower gap. So a place that symmetry doesn't fix is usually taken from those bands, and is only rough.", "The change that spin–orbit coupling makes to the gap is from HSE06 made self-consistent with it.", "Coordinates of k are in the reciprocal axes of the conventional cell."], "structure": {"cell": {"a": 11.367, "b": 5.458, "c": 7.366, "beta": 117.61}, "sites": [["Rb", "2a", 0, 0, 0], ["Se", "4i", 0.2061, 0, 0.67], ["I", "2d", 0, 0.5, 0.5], ["O", "4i", 0.1749, 0, 0.4328], ["O", "4i", 0.358, 0, 0.8452], ["O", "8j", 0.1253, 0.2366, 0.7187]], "relaxed_in": "r²SCAN", "starting_structure": "a calculated one from the Alexandria database"}, "values": {"band_gap_eV": 3.58, "gap_type": "indirect", "valence_top_at": "near k = (0.12, 0.62, −0.26)", "conduction_bottom_at": "zone-boundary point k = (0, 0, 0.5)", "least_direct_gap_eV": 3.76, "least_direct_gap_at": "near k = (0.67, 0, 0)", "band_gap_with_spin_orbit_eV": 3.6, "least_direct_gap_with_spin_orbit_eV": 3.79}, "ground_state": {"method": "r²SCAN", "program": "dft", "energy_above_hull_meV_per_atom": 30, "band_gap_eV": 2.62, "band_gap_with_spin_orbit_eV": 2.63, "magnetic_order": "none"}, "run_times": {"this_property": ["HSE06 single point with band energies, 2 runs (12 atoms): 12 s (3×3×3 k-mesh, bands at 3 k-points) and 45 s (60 k-points, bands at 8 k-points) on 16 vCPUs (Intel Xeon).", "HSE06+SOC single point with band energies (12 atoms, 3×3×3 k-mesh, bands at 3 k-points): 1.8 min on 16 vCPUs (Intel Xeon).", "Together these used 44 vCPU-minutes."]}}